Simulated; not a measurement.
{"formula": "V2O5", "space_group": "Pmmn", "property": "effective masses", "method": {"name": "r²SCAN+rVV10 without spin–orbit coupling or phonons, as the bare bands' conductivity masses, averaged over each edge's carriers at 300 K", "program": "The DFT code and BoltzTraP2 26.3.1", "known_error": "In our tests against HSE06 with spin–orbit coupling, r²SCAN's mean masses were 8% off for the electrons of 12 semiconductors and 13% off for the holes of nine, which were mostly too light."}, "notes": ["A carrier's mass is the harmonic mean over directions.", "The distance to the next band is the least at one k-point, among the states within 0.1 eV of the edge.", "Coordinates of k are in the reciprocal axes of the conventional cell.", "The remaining notes are on the crystal's structure and ground state.", "A real form can lie above another if it is made at high pressure or temperature. DFT can also misrank two forms, as r²SCAN puts rutile above anatase, and hcp Co above bcc.", "In our tests on thirteen oxides of pentavalent V, the gap in r²SCAN was from 13% narrower than the measured one to 30% wider, and more often wider."], "caution": "The crystal's structure or ground state is in some doubt; see the notes after the results.", "values": {"electron_mass_mₑ": 2.9, "electron_masses_by_direction_mₑ": {"along a": 1.7, "along b": 3.7, "along c": 5.7}, "electron_density_of_states_mass_mₑ": 3.1, "effective_density_of_conduction_states_at_300_K_per_cm3": 1.4e+20, "conduction_bottom_at": "Γ", "distance_to_the_next_conduction_band_eV": 0.0, "hole_mass_mₑ": 2.6, "hole_masses_by_direction_mₑ": {"along c": 1.1, "along a": 4.7, "along b": 13}, "hole_density_of_states_mass_mₑ": 5.5, "effective_density_of_valence_states_at_300_K_per_cm3": 3.2e+20, "valence_top_at": "near k = (0.47, 0, 0.5)", "distance_to_the_next_valence_band_eV": 0.0}, "structure": {"origin_choice": 2, "cell": {"a": 3.535, "b": 11.564, "c": 4.222}, "sites": [["V", "4e", 0.25, 0.1018, 0.1119], ["O", "2a", 0.25, 0.25, 1.0065], ["O", "4e", 0.25, 0.1032, 0.4853], ["O", "4e", 0.25, 0.5687, 0.9962]], "relaxed_in": "r²SCAN+rVV10", "starting_structure": "a calculated one from the Materials Project"}, "ground_state": {"method": "r²SCAN+rVV10", "program": "dft", "energy_above_hull_meV_per_atom": 13, "magnetic_order": "none"}, "notes_on_the_results": {"notes": ["The remaining notes are on the crystal's structure and ground state.", "The crystal's relaxation moved far from the starting structure.", "The crystal lies 13 meV per atom above another structure of this formula, one from our own calculations in space group P4/n."]}, "run_times": {"this_property": ["r²SCAN+rVV10 single point with band energies, 5 runs (14 atoms, 48 k-points): from 4 s (bands at 66 k-points) to 11 s (bands at 320 k-points) on 16 vCPUs (AMD EPYC), summing to 41 s.", "BoltzTraP2, band interpolation and Boltzmann transport (14 atoms, 8 bands, 534 irreducible k-points): 8 s on 4 vCPUs (AMD EPYC).", "Together these used 11 vCPU-minutes."]}}